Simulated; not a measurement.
{"formula": "CaNiPd3O8", "space_group": "R-3m", "property": "altermagnetism and spin splitting", "method": {"name": "r²SCAN+U (U = 2.4 eV on Ni)", "program": "dft", "known_error": "Its classing of a given order agreed with a second analysis for all 137 antiferromagnets in our tests, so it is as sure as the calculated order and structure."}, "notes": ["These values belong to the calculated collinear order, which may well not be the real one, and another order would have others.", "The remaining notes are on the crystal's structure and ground state.", "In our tests on oxides of divalent Mn or Ni, the gap in r²SCAN with a U was mostly too narrow, by up to 1.8 eV.", "r²SCAN+U can choose the wrong magnetic order, or give one to a crystal that really has none."], "values": {"is_altermagnet": false, "largest_spin_moment_within_a_sphere_μB": 1.72}, "structure": {"cell": {"a": 6.049, "c": 16.507}, "sites": [["Ca", "3a", 0, 0, 0], ["Ni", "3b", 0, 0, 0.5], ["Pd", "9d", 0.5, 0, 0.5], ["O", "6c", 0, 0, 0.227], ["O", "18h", 0.1605, 0.8395, 0.1032]], "relaxed_in": "r²SCAN+U (U = 2.4 eV on Ni)", "starting_structure": "a calculated one, made by putting other elements into a structure from the Materials Project or the Crystallography Open Database and relaxing it with the learned potential PET-OMat"}, "ground_state": {"method": "r²SCAN+U", "program": "dft", "energy_above_hull_meV_per_atom": 1, "magnetic_order": "antiferromagnetic"}, "notes_on_the_results": {"notes": ["In the calculated order, spins are opposed in 2/3 of the Ni–Ni pairs at 6.05 Å and in 1/3 at 6.52 Å. The real crystal's pattern can be another.", "It isn't an altermagnet, since a translation takes one spin's atoms to the other's, which makes the two spins' bands the same at every k-point. None of the orders that were searched is one."]}}